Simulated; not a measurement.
{"formula": "Mg6PdGa2", "space_group": "P-62m", "property": "plasma frequency and Fermi velocity", "method": {"name": "r²SCAN", "program": "The DFT code and BoltzTraP2 26.3.1", "known_error": "In our tests on 28 metals, its plasma frequencies missed the measured ones by 13% in the median and were mostly too high, most of all in the magnets Fe and FeSn, at 1.7 and 2.6 times the measured."}, "notes": ["BoltzTraP2 interpolated the bands from 1769 irreducible k-points. The sums over the Fermi surface are at 300 K, without spin–orbit coupling. The plasma frequency is Drude's, unscreened. All electrons are taken to have one mean free path λ, which isn't calculated. Correlations that make electrons heavier are left out."], "values": {"plasma_frequency_eV": 5.35, "rms_fermi_velocity_1e5_m_per_s": 7.57, "resistivity_times_mean_free_path_1e-16_ohm_m2": 14.3, "lowest_plasma_frequency_eV": 5.11, "highest_plasma_frequency_eV": 5.78, "resistivity_times_mean_free_path_along_best_axis_1e-16_ohm_m2": 13.3, "resistivity_times_mean_free_path_along_worst_axis_1e-16_ohm_m2": 14.9}, "structure": {"cell": {"a": 7.802, "c": 3.255}, "sites": [["Mg", "3f", 0.3777, 0, 0], ["Mg", "3g", 0.7292, 0, 0.5], ["Pd", "1a", 0, 0, 0], ["Ga", "2d", "1/3", "2/3", 0.5]], "relaxed_in": "r²SCAN", "starting_structure": "a calculated one from the Alexandria database"}, "ground_state": {"method": "r²SCAN", "program": "dft", "energy_above_hull_meV_per_atom": 3, "magnetic_order": "none"}, "notes_on_the_results": {"notes": ["The plasma frequency is 5.11 eV in the ab plane and 5.78 along c, with a root mean square of 5.35. On their own k-mesh, these sums have 0.36 states per eV and atom at the Fermi level.", "The resistivity times λ is 14.9 × 10⁻¹⁶ Ω m² in the ab plane and 13.3 along c, with a harmonic mean of 14.3."]}, "run_times": {"this_property": ["r²SCAN single point with band energies (9 atoms, 300 k-points, bands at 56 k-points): 18 s on 4 vCPUs (AMD EPYC).", "r²SCAN single point with band energies, 8 runs (9 atoms, 300 k-points): from 9 s (bands at 132 k-points) to 44 s (bands at 1,769 k-points) on 16 vCPUs (AMD EPYC), summing to 2.4 min.", "BoltzTraP2, band interpolation and Boltzmann transport, 5 runs (9 atoms, 7 bands): from 14 s (285 irreducible k-points) to 42 s (1,769 irreducible k-points) on 4 vCPUs (AMD EPYC), summing to 1.8 min.", "Together these used 47 vCPU-minutes."]}}